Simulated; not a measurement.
{"formula": "Sr2Cu2TeSF2", "space_group": "P4mm", "property": "electronic permittivity and Born charges", "method": {"name": "HSE06 perturbation theory, with the ions held, on the structure from r²SCAN", "program": "dft", "known_error": "In our tests of HSE06 on 19 crystals without moments, the electronic permittivity was typically 2% from the measured one, and at worst 35% too low."}, "notes": ["The indices and the reflectance, at normal incidence, hold well below the gap and above the vibrations, and the polarisability is by Clausius and Mossotti's relation. A single permittivity is a mean over directions, and the single index and the reflectance follow from the mean electronic permittivity. The principal indices are listed lowest first, and the birefringence is their spread.", "Tensors have x along a and y in the plane of a and b, and a Born tensor is that of the atom at its site's listed position, with a row for each direction of the field. An element's sites are numbered in the structure's order.", "The structure's stability wasn't tested in HSE06.", "The values leave out spin–orbit coupling.", "The remaining notes are on the crystal's structure and ground state.", "r²SCAN puts Cu's and Ag's filled d levels too high, so such a compound's gap is typically 0.6 to 1.1 eV too narrow, and can close.", "With spin–orbit coupling a gap in r²SCAN is usually too narrow, so it needn't be nearer the real one than the gap without."], "values": {"electronic_permittivity": 5.1, "refractive_index": 2.26, "principal_refractive_indices": [2.022, 2.369, 2.369], "birefringence": 0.347, "reflectance_below_the_gap": 0.149, "electronic_polarisability_Å3_per_formula_unit": 20.7, "electronic_permittivity_tensor": [[5.61, 0, 0], [0, 5.61, 0], [0, 0, 4.09]], "born_charges_e": [{"site": "Sr1", "mean": 2.9, "tensor": [[2.65, 0, 0], [0, 2.65, 0], [0, 0, 3.41]]}, {"site": "Sr2", "mean": 2.75, "tensor": [[2.57, 0, 0], [0, 2.57, 0], [0, 0, 3.13]]}, {"site": "Cu", "mean": 0.78, "tensor": [[0.9, 0, 0], [0, 1.09, 0], [0, 0, 0.37]]}, {"site": "Te", "mean": -1.79, "tensor": [[-2.04, 0, 0], [0, -2.04, 0], [0, 0, -1.27]]}, {"site": "S", "mean": -2.13, "tensor": [[-2.48, 0, 0], [0, -2.48, 0], [0, 0, -1.44]]}, {"site": "F", "mean": -1.65, "tensor": [[-1.32, 0, 0], [0, -1.35, 0], [0, 0, -2.28]]}]}, "structure": {"cell": {"a": 4.077, "c": 9.024}, "sites": [["Sr", "1a", 0, 0, 0], ["Sr", "1b", 0.5, 0.5, 0.3121], ["Cu", "2c", 0.5, 0, 0.6976], ["Te", "1a", 0, 0, 0.5072], ["S", "1b", 0.5, 0.5, 0.8406], ["F", "2c", 0.5, 0, 0.1573]], "relaxed_in": "r²SCAN", "starting_structure": "a calculated one from the Open Quantum Materials Database"}, "ground_state": {"method": "r²SCAN", "program": "dft", "energy_above_hull_meV_per_atom": 39, "magnetic_order": "none"}, "run_times": {"this_property": ["HSE06 single point (8 atoms, 32 k-points): 8 s on 16 vCPUs (Intel Xeon).", "HSE06 DFPT permittivity and Born charges with their ground state (8 atoms, 32 k-points, 400-point k-mesh for the field's response in a reduced basis, 864-point k-mesh for the sum of the electric susceptibility, 18-point k-mesh for the exact exchange in that response): 7.8 min on 32 vCPUs (Intel Xeon).", "Together these used 4.2 vCPU-hours."]}}